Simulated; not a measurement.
{"formula": "Li5NbO5", "space_group": "C2/m", "property": "point defect", "of": {"defect": "O vacancy", "site": ["O", "4i", 0.1576, 0, 0.8179]}, "method": {"name": "HSE06 supercell at one k-point, with the atoms held where r²SCAN left them after a search in PBEsol, and corrected for its size", "program": "VASP 6.6.1, with our DFT code for the band gap and the permittivities, and pydefect 0.10.1 for the correction", "known_error": "Seven anion vacancies' levels were 0.5 eV from measured ones on average."}, "notes": ["In such a compound of Nb, HSE06's gap may be too wide as well as too narrow, and the levels' depths err with it.", "The remaining notes are on the crystal's structure and ground state.", "In a wide-gap oxide of Ti, V, Nb, Ta, Mo or W, the gap in r²SCAN is typically 0 to 15% below the measured edge of absorption, by our tests."], "caution": "Some of these results are doubtful; see the notes after them.", "structure": {"cell": {"a": 9.673, "b": 4.01, "c": 5.788, "beta": 108.77}, "sites": [["Li", "2a", 0, 0, 0], ["Li", "4i", 0.2875, 0, 0.1555], ["Li", "4i", 0.3091, 0, 0.6384], ["Nb", "2c", 0, 0, 0.5], ["O", "2d", 0, 0.5, 0.5], ["O", "4i", 0.1462, 0, 0.3263], ["O", "4i", 0.1576, 0, 0.8179]], "relaxed_in": "r²SCAN", "starting_structure": "a calculated one from the Materials Project"}, "values": {"host_band_gap_eV": 4.63, "stable_charges": [2, 1, 0], "further_charges_may_be_stable": true, "transition_levels": [{"charges": "+2/+1", "above_valence_band_eV": 4.0, "below_conduction_band_eV": 0.63}, {"charges": "+1/0", "above_valence_band_eV": 4.32, "below_conduction_band_eV": 0.31}]}, "ground_state": {"method": "r²SCAN", "program": "our DFT code", "energy_above_hull_meV_per_atom": 10, "magnetic_order": "none"}, "notes_on_the_results": {"notes": ["Charges from +2 to 0 were calculated, in a supercell of 88 atoms whose images lie 9.7 Å apart. There, at one mean-value k-point, away from Γ, VASP relaxed eight defect structures with PBEsol, and then, with r²SCAN, the best at each charge that the defect held. A relaxation stops, often at its first step in the second functional, once it is predicted to gain under 4 meV more in the first or 8 meV in the second, and that gain is counted. One that runs out of steps may have up to 50 meV left. The size correction (after Kumagai and Oba) uses a static permittivity taken as 13 to over 200 by axis. In our DFT code's perturbation theory with r²SCAN a polar vibration is too near zero in frequency to fix the permittivity, and that vibration is taken as real and very soft. Of three sites it is on the one that is lowest at a charge of +2, by 0.68 and 0.73 eV in PBEsol. Its other charges were started only there, and on another site its levels may differ.", "VASP then ran HSE06 on four of the defect's structures and on the perfect cell, with the atoms held. Those are the states that were stable in r²SCAN or might become so, and the hybrid hasn't tested any other charge. The valence-band top is the perfect cell's highest level, moved by r²SCAN's step from its k-point to the true top, and the gap of 4.6 eV is HSE06's by our DFT code.", "As the Fermi level rises through the gap, the defect's charge goes from +2 to +1, then 0. (+2/+1) lies 4.00 eV above the valence-band top and 0.63 eV below the conduction-band bottom. (+1/0) lies 4.32 eV above the valence-band top and 0.31 eV below the conduction-band bottom. No negative state was found to be stable in the gap.", "Counting from the valence-band top, the study from r²SCAN's energies, in the same gap, has (+2/+1) at 3.81 eV; (+1/0) unsettled at 4.45 eV. That study's energy at a charge of +1 isn't plain r²SCAN's, whose self-interaction tends to spread a carrier. The trapped electron's energy is taken from its orbital, as calculated in the same structure without that carrier.", "At a charge of +2, its 5 nearest Li (at first 1.95 to 2.11 Å away) move about 0.25 Å outwards, and its nearest Nb (at first 1.98 Å away) moves about 0.25 Å outwards. At a charge of +1, with one unpaired electron and 55% of the atoms' spin on one Nb, its 5 nearest Li (at first 1.95 to 2.11 Å away) move about 0.2 Å outwards, and its nearest Nb (at first 1.98 Å away) moves about 0.1 Å outwards. At a charge of 0, its 5 nearest Li (at first 1.95 to 2.11 Å away) move about 0.15 Å outwards, and its nearest Nb (at first 1.98 Å away) moves about 0.05 Å outwards.", "With self-interaction taken out, the study in r²SCAN traps an electron 0.81 eV from the conduction-band bottom, at a charge of +1. Methods can differ by half an eV or more on such a carrier, even on one structure.", "No run was made at a negative charge, since the search stops where PBEsol shows no level of the defect's own for more electrons, so such a state isn't ruled out.", "The remaining notes are on the crystal's structure and ground state.", "Learned potentials relaxed some other structures of this formula and put them higher, and DFT didn't calculate them, so one may still be lower."]}, "run_times": {"this_property": ["Our DFT code, r²SCAN single point (11 atoms, 100 k-points): 3 s on 4 vCPUs (AMD EPYC 9R45).", "Our DFT code, HSE06 single point with band energies (11 atoms, 50 k-points, bands at 5 k-points): 28 s on 16 vCPUs (Intel Xeon).", "Our DFT code, r²SCAN single point with band energies (11 atoms, 240 k-points, bands at 4 k-points): 12 s on 4 vCPUs (Intel Xeon).", "Our DFT code, r²SCAN DFPT Γ-point phonons, permittivity and Born charges with their ground state (11 atoms, 100 k-points, further k-points of its own for the field's response): 17 s on 16 vCPUs (AMD EPYC).", "pydefect, finite-size charge corrections, 14 runs: 3 to 27 s each on 4 vCPUs (AMD EPYC), summing to 90 s.", "Its runs, timed or not, include those on the perfect crystal, and the semilocal search for the defect's structures."]}}